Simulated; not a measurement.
{"formula": "BiCuO2", "space_group": "P2_1/m", "property": "point defect", "of": {"defect": "O vacancy", "site": ["O", "2e", 0.7994, 0.25, 0.9205]}, "method": {"name": "r²SCAN+rVV10 supercell at one k-point, searched from several starting structures in PBEsol, corrected for its size, and set against HSE06's band edges", "program": "VASP 6.6.1, with our DFT code for the band edges and the permittivity, and pydefect 0.10.1 for the correction", "known_error": "Seven anion vacancies' levels were 0.6 eV from measured ones on average; formation energies were 0.5 eV off for Schottky and Frenkel pairs, nearly all in halides, and a like calculation of neutral oxygen vacancies was 0.8 eV off."}, "notes": ["The remaining notes are on the crystal's structure and ground state.", "r²SCAN binds monovalent Cu in oxides too weakly against divalent Cu and the metal, by about 0.1 eV for each Cu atom in our test against measurement. So it makes Cu₂O unstable against CuO and Cu, though the real one is stable.", "r²SCAN+rVV10 puts Cu's and Ag's filled d levels too high, so such a compound's gap is typically 0.8 to 1.5 eV too narrow, and can close."], "caution": "Some of these results are doubtful; see the notes after them.", "values": {"host_band_gap_eV": 1.83, "stable_charges": [2, 0], "further_charges_may_be_stable": true, "transition_levels": [{"charges": "+2/0", "above_valence_band_eV": 0.83, "below_conduction_band_eV": 1.0}], "formation_energy_with_fermi_level_at_valence_band_top_eV": {"+2": 0.03, "+1": 0.89, "0": 1.68}, "formation_energy_with_fermi_level_in_mid_gap_eV": 1.68, "growth_for_these_energies": {"favours_the_defect": "most", "chemical_potentials_from_elements_at_0_K_eV": {"O": -1.78}, "in_equilibrium_with": ["the phases into which the crystal would decompose, in its place", "elemental Cu", "solid Bi₂CuO₄ from the Materials Project", "solid Bi₂O₃ from the Materials Project"]}, "opposite_growth": {"chemical_potentials_from_elements_at_0_K_eV": {"O": -1.6}, "in_equilibrium_with": ["the phases into which the crystal would decompose, in its place", "elemental Cu", "solid CuO from the Materials Project"], "adds_to_formation_energy_eV": 0.17}, "capture_of_a_carrier": {"charge_before": 2, "captures": "electron", "zero_phonon_line_eV": 0.97, "relaxation_energy_eV": 0.95, "mean_phonon_energy_meV": 22, "huang_rhys_factor": 44.2, "classical_barrier_to_nonradiative_capture_eV": 0.0, "emission_peak_if_radiative_eV": null, "emission_width_at_300_K_eV": null}}, "structure": {"cell": {"a": 6.019, "b": 3.559, "c": 6.624, "beta": 117.71}, "sites": [["Bi", "2e", 0.0864, 0.25, 0.2723], ["Cu", "2e", 0.4667, 0.25, 0.8393], ["O", "2e", 0.1248, 0.25, 0.6964], ["O", "2e", 0.7994, 0.25, 0.9205]], "relaxed_in": "r²SCAN+rVV10", "starting_structure": "a calculated one from the Materials Project"}, "ground_state": {"method": "r²SCAN+rVV10", "program": "our DFT code", "energy_above_hull_meV_per_atom": 63, "magnetic_order": "none"}, "notes_on_the_results": {"notes": ["Charges from +2 to 0 were calculated, in a supercell of 64 atoms whose images lie 9.7 Å apart. There, at one mean-value k-point, away from Γ, VASP relaxed eight defect structures with PBEsol, and then, with r²SCAN+rVV10, the best at each charge that the defect held. A relaxation stops, often at its first step in the second functional, once it is predicted to gain under 4 meV more in the first or 8 meV in the second, and that gain is counted. One that runs out of steps may have up to 50 meV left. The size correction (after Kumagai and Oba) uses a static permittivity of 7 to 37 by axis. Of two sites it is on the one that is lowest at a charge of +2, by 0.22 eV in PBEsol. Its other charges were started only there, and on another site its levels may differ.", "Aligned by the mean electrostatic potential, HSE06's valence-band top lies 0.66 eV below r²SCAN+rVV10's, and its conduction-band bottom 0.21 eV above r²SCAN+rVV10's, whose gap is 0.96 eV with the supercell's settings. These values leave out spin–orbit coupling, which narrows the ground state's gap by 0.07 eV. Unless it is said below, a deep level stays put while those edges move, so its depth changes by that edge's shift.", "The level (+2/0) takes more than one electron at once, but there the charge +1 lies 0.04 eV higher, so near that a negative U isn't shown.", "At a charge of +2, its nearest Cu (at first 1.82 Å away) moves about 0.15 Å outwards, and its nearest Bi (at first 2.16 Å away) moves about 0.4 Å outwards. At a charge of 0, its nearest Cu (at first 1.82 Å away) moves about 0.3 Å inwards, and its nearest Bi (at first 2.16 Å away) moves about 0.3 Å inwards.", "These energies put the crystal 63 meV per atom above its competing phases of other formulas, so it is taken as level with them, which narrows the chemical potentials' range or fixes them.", "At a charge of +2 the defect can capture an electron from the conduction-band bottom, which frees 0.97 eV. The atoms then move, by 10.3 amu^½ Å in mass-weighted distance, and give 0.95 eV to phonons, so the emission peaks at 0.02 eV. Of that relaxation, 0.20 eV is the correction for the cell's size, mostly for the ions' polarisation beyond it. The motion and its forces are only those within the cell. By the forces that set off that motion, the phonons' mean energy is 22 meV, and so the Huang–Rhys factor is 44. That makes the band 0.34 eV wide at half its height in the cold, and 0.54 eV at 300 K. The two states' parabolas cross 0.00 eV up, which is the classical barrier to capture without light. Any error in HSE06's gap passes into these energies. This capture is at the level (+2/+1), 0.86 eV above the valence-band top and 0.97 eV below the conduction-band bottom. That isn't among the levels above, since the state at a charge of +1 misses being stable by 0.04 eV where it comes nearest. In that state, with one unpaired electron and 46% of the atoms' spin on one Bi and two Cu, its nearest Cu (at first 1.82 Å away) moves about 0.1 Å inwards, and its nearest Bi (at first 2.16 Å away) moves about 0.15 Å inwards. Stiff modes rule the phonons' mean energy, so the Huang–Rhys factor is a lower bound. By these energies so much of what the capture frees goes to phonons that it would hardly give light, so its peak and width are only for information. In our tests in GaN, this method's emission peaks were 0.15 to 0.9 eV too low.", "No run was made at a negative charge, since the search stops where PBEsol shows no level of the defect's own for more electrons, so such a state isn't ruled out.", "O₂ is taken as no richer than at 1000 K and 1 bar, and all else is at 0 K. No growth is in equilibrium with so unstable a crystal. Its own atoms' chemical potentials are on average 0.06 eV higher than those that are used, and one element's may be many times that, which would shift the formation energies, but not the levels.", "The remaining notes are on the crystal's structure and ground state.", "Learned potentials relaxed some other structures of this formula and put them higher, and DFT didn't calculate them, so one may still be lower."]}, "run_times": {"this_property": ["Our DFT code, r²SCAN single point, 2 runs (8 atoms): 7 s (80 k-points) and 12 s (288 k-points) on 4 vCPUs (AMD EPYC).", "Our DFT code, r²SCAN single point with band energies, 3 runs (8 atoms, 80 k-points): from 9 s (bands at 42 k-points) to 17 s (bands at 153 k-points) on 4 vCPUs (AMD EPYC), summing to 35 s.", "Our DFT code, HSE06 single point with band energies (8 atoms, 128 k-points, bands at 2 k-points): 60 s on 16 vCPUs (AMD EPYC).", "Our DFT code, r²SCAN single point with band energies (8 atoms, 150 k-points, bands at 4 k-points): 9 s on 4 vCPUs (AMD EPYC).", "Our DFT code, r²SCAN DFPT Γ-point phonons, permittivity and Born charges with their ground state (8 atoms, 180 k-points, further k-points of its own for the field's response): 44 s on 16 vCPUs (AMD EPYC).", "pydefect, finite-size charge corrections, 9 runs: 2 to 3 s each on 4 vCPUs, summing to 21 s.", "Its runs, timed or not, include those on the perfect crystal, and any on an element, but not those behind its hull of competing phases."]}}